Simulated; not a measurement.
{"formula": "SrCa(CO3)2", "space_group": "Pmc2_1", "property": "point defect", "of": {"defect": "O vacancy", "site": ["O", "2b", 0.5, 0.1504, 0.881]}, "method": {"name": "DD-RSH-CAM supercell at one k-point, with the atoms held where r²SCAN left them after a search in PBEsol, and corrected for its size", "program": "VASP 6.6.1, with our DFT code for the band gap and the permittivities, and pydefect 0.10.1 for the correction", "known_error": "Seven anion vacancies' levels were 0.2 eV from measured ones on average."}, "notes": ["The remaining notes are on the crystal's structure and ground state.", "The gap in r²SCAN is typically 20 to 30% too narrow, by our tests."], "caution": "Some of these results are doubtful; see the notes after them.", "values": {"host_band_gap_eV": 9.44, "stable_charges": [2, 1, 0, -1, -2], "transition_levels": [{"charges": "+2/+1", "above_valence_band_eV": 3.87, "below_conduction_band_eV": 5.57}, {"charges": "+1/0", "above_valence_band_eV": 4.66, "below_conduction_band_eV": 4.79}, {"charges": "0/-1", "above_valence_band_eV": 7.99, "below_conduction_band_eV": 1.46}, {"charges": "-1/-2", "above_valence_band_eV": 8.87, "below_conduction_band_eV": 0.57}]}, "structure": {"cell": {"a": 5.246, "b": 6.393, "c": 7.343}, "sites": [["Sr", "2a", 0, 0.1115, 0], ["Ca", "2b", 0.5, 0.4823, 0.2947], ["C", "2a", 0, 0.4139, 0.5835], ["C", "2b", 0.5, 0.0383, 0.3222], ["O", "2a", 0, 0.2436, 0.6702], ["O", "2b", 0.5, 0.1504, 0.881], ["O", "4c", 0.211, 0.4923, 0.041], ["O", "4c", 0.2884, 0.1372, 0.2967]], "relaxed_in": "r²SCAN", "starting_structure": "a calculated one from the Materials Project"}, "ground_state": {"method": "r²SCAN", "program": "our DFT code", "energy_above_hull_meV_per_atom": 3, "magnetic_order": "none"}, "notes_on_the_results": {"notes": ["Charges from +2 to −2 were calculated, in a supercell of 80 atoms whose images lie 10.5 Å apart. There, at one mean-value k-point, away from Γ, VASP relaxed eleven defect structures with PBEsol, and then, with r²SCAN, the best at each charge that the defect held. A relaxation stops, often at its first step in the second functional, once it is predicted to gain under 4 meV more in the first or 8 meV in the second, and that gain is counted. One that runs out of steps may have up to 50 meV left. The size correction (after Kumagai and Oba) uses a static permittivity of 6.3 to 9.4 by axis. Of two sites it is on the one that is lowest at a charge of +2, by 0.53 eV in PBEsol. Its other charges were started only there, and on another site its levels may differ. Of the four sites that O has, only three were calculated.", "VASP then ran DD-RSH-CAM on five of the defect's structures and on the perfect cell, with the atoms held. Those are the states that were stable in r²SCAN or might become so, and the hybrid hasn't tested any other charge. The valence-band top is the perfect cell's highest level, moved by r²SCAN's step from its k-point to the true top, and the gap of 9.4 eV is DD-RSH-CAM's by our DFT code. DD-RSH-CAM's share of exact exchange falls from 100% at short range to 37% at long range, which is the inverse of the crystal's electronic permittivity, and is half way between at 0.3 Å.", "As the Fermi level rises through the gap, the defect's charge goes from +2 to +1, then 0, then −1, then −2. (+2/+1) lies 3.87 eV above the valence-band top and 5.57 eV below the conduction-band bottom. (+1/0) lies 4.66 eV above the valence-band top and 4.79 eV below the conduction-band bottom. (0/−1) lies 7.99 eV above the valence-band top and 1.46 eV below the conduction-band bottom. (−1/−2) lies 8.87 eV above the valence-band top and 0.57 eV below the conduction-band bottom.", "Counting from the valence-band top, the study from r²SCAN's energies, in HSE06's gap of 6.8 eV, has (+2/+1) at 2.08 eV; (+1/0) at 2.68 eV; (0/−1) at 5.75 eV; (−1/−2) at 6.53 eV. That puts (+2/+1) 4.71 eV, (+1/0) 4.10 eV, (0/−1) 1.03 eV and (−1/−2) 0.26 eV below HSE06's conduction-band bottom.", "At a charge of +2, its nearest C (at first 1.28 Å away) moves about 0.45 Å outwards. At a charge of +1, with one unpaired electron and 97% of the atoms' spin on one C and two O, its nearest C (at first 1.28 Å away) moves about 0.05 Å outwards. At a charge of 0, its nearest C (at first 1.28 Å away) moves about 0.15 Å inwards. At a charge of −1, with one unpaired electron and 61% of the atoms' spin on one C, its nearest C (at first 1.28 Å away) moves about 0.25 Å inwards. At a charge of −2, its nearest C (at first 1.28 Å away) moves about 0.1 Å inwards.", "At a charge of 0, DD-RSH-CAM leaves a force of 1.5 eV/Å, net of any in the perfect cell, on an atom, so that state might gain up to some tenths of an eV by relaxing.", "It didn't settle on every site, so a lower one may have been missed.", "In the study in r²SCAN, the last electron at a charge of −1 and −2 is bound hardly more deeply, if at all, than one that traps itself in the perfect crystal, which gains 1.77 eV with its self-interaction avoided. So it may belong or pass to the host, and those charges may not be stable. In our tests on nine oxides of Zn, Cd or main-group metals, DD-RSH-CAM's gap was always wider than the measured one, by 0.7 eV on average. So this gap may be too wide, and levels may lie nearer one edge or both than is given."]}, "run_times": {"this_property": ["Our DFT code, r²SCAN DFPT permittivity and Born charges with their ground state (20 atoms, 54 k-points, further k-points of its own for the field's response): 14 s on 16 vCPUs (AMD EPYC).", "Our DFT code, RPA@r²SCAN dielectric matrix at one q-point with its ground state (20 atoms, 2 k-points, 1,027 empty bands, 150 eV screening cutoff): 23 s on 16 vCPUs (AMD EPYC).", "Our DFT code, DD-RSH-CAM single point (20 atoms, 24 k-points): 50 s on 16 vCPUs (AMD EPYC).", "Our DFT code, DD-RSH-CAM's screened stand-in single point with band energies (20 atoms, 24 k-points, bands at 2 k-points): 59 s on 16 vCPUs (AMD EPYC).", "Our DFT code, r²SCAN single point (20 atoms, 54 k-points): 20 s on 4 vCPUs (AMD EPYC).", "Our DFT code, HSE06 single point with band energies (20 atoms, 24 k-points, bands at 2 k-points): 55 s on 16 vCPUs (AMD EPYC).", "Our DFT code, r²SCAN single point with band energies (20 atoms, 72 k-points, bands at 4 k-points): 20 s on 4 vCPUs (AMD EPYC).", "Our DFT code, r²SCAN DFPT Γ-point phonons, permittivity and Born charges with their ground state (20 atoms, 54 k-points, further k-points of its own for the field's response): 51 s on 16 vCPUs (AMD EPYC).", "pydefect, finite-size charge corrections, 17 runs: 2 s each on 4 vCPUs (AMD EPYC), summing to 34 s.", "Its runs, timed or not, include those on the perfect crystal, and the semilocal search for the defect's structures."]}}